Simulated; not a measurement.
{"formula": "Cu2SnS3", "space_group": "Cc", "property": "relaxed structure and ground state", "method": {"name": "vdW-DF-cx", "program": "VASP 6.6.1", "in_general": "The crystal is relaxed with density functional theory in VASP, a plane-wave PAW code, using vdW-DF-cx, a nonlocal van der Waals functional, with spin. DFT starts from a learned potential's guess (PET-MAD or PET-OMat) where that lies near the starting structure, and from the starting structure too where the guess goes far. A few collinear magnetic orders are tried wherever a moment survives, and the relaxation keeps the starting symmetry unless such an order lowers it. All this is at 0 K, for perfectly ordered crystals, without zero-point energy, spin–orbit coupling or a Hubbard U. VASP gives the energies, forces and stresses, and our own optimiser moves the atoms and the cell, with the stress corrected for the finite cutoff."}, "values": {"volume_Å3_per_atom": 19.83, "density_g_per_cm3": 4.77, "formation_energy_eV_per_atom": -0.35, "band_gap_eV": 0.0, "magnetic_order": "none"}, "structure": {"cell": {"a": 6.624, "b": 11.467, "c": 6.653, "beta": 109.68}, "sites": [["Cu", "4a", 0, 0.081, 0], ["Cu", "4a", 0.0113, 0.2488, 0.5006], ["Sn", "4a", 0.0219, 0.4067, 0.0184], ["S", "4a", 0.3695, 0.0918, 0.1158], ["S", "4a", 0.3759, 0.263, 0.6378], ["S", "4a", 0.4107, 0.4149, 0.1372]], "relaxed_in": "vdW-DF-cx", "starting_structure": "a measured one from the Crystallography Open Database", "before_relaxation": {"space_group": "Cc", "cell": {"a": 6.656, "b": 11.525, "c": 6.658, "beta": 109.51}, "sites": [["Cu", "4a", 0, 0.0832, 0], ["Cu", "4a", 0.0045, 0.2475, 0.4996], ["Sn", "4a", 0.007, 0.4147, 0.0023], ["S", "4a", 0.3563, 0.0905, 0.0967], ["S", "4a", 0.3751, 0.2679, 0.6327], ["S", "4a", 0.4043, 0.4104, 0.1094]]}}, "measured": ["Measured at an unlisted temperature: a = 6.656 Å, b = 11.525 Å, c = 6.658 Å and β = 109.51° (Kumar et al., Journal of Materials Chemistry A, 2021; COD 7246217). The relaxed volume is 1.2% smaller. In the measured cell, the relaxed fractional coordinates put every atom within 0.13 Å of its measured place."], "notes_on_the_results": {"notes": ["Relaxed Cu₂SnS₃: space group Cc, 12 atoms in the primitive cell, 19.83 Å³ per atom, 4.77 g/cm³", "Neighbours: Cu1 has 4 S at 2.27 to 2.31 Å [CuS₄ tetrahedron, angles 103 to 116°]. Cu2 has 4 S (3 at 2.28 and 1 at 2.30 Å) [CuS₄ tetrahedron, angles 108 to 114°]. Sn has 4 S at 2.42 to 2.53 Å [SnS₄ tetrahedron, angles 102 to 115°]. S1 has 2 Cu at 2.30 and 2.31 Å and 2 Sn at 2.52 and 2.53 Å. S2 has 3 Cu (2 at 2.28 and 1 at 2.29 Å) and 1 Sn at 2.42 Å. S3 has 3 Cu (1 at 2.27 and 2 at 2.28 Å) and 1 Sn at 2.43 Å. The shortest Cu–Sn distance is 3.67 Å, Cu–Cu 3.78 Å and Sn–Sn 3.96 Å.", "Formation energy: −0.350 eV per atom, from fcc Cu (space group Fm-3m), white Sn (space group I4_1/amd; vdW-DF-cx puts this form 56 meV per atom lower than grey Sn) and orthorhombic S₈ (space group Fddd).", "Magnetism: no moments. No lower state came from starting with parallel spins.", "Band gap (vdW-DF-cx): none, or under 0.05 eV, as the valence and conduction bands touch or nearly do. They are at most 0.03 eV apart, and the search goes no further. The density of states at the Fermi level, averaged over about 0.1 eV, is under 0.02 per eV per atom."]}, "run_times": {"this_calculation": ["VASP, vdW-DF-cx single point, 4 runs (12 atoms): from 67 s (3×3×3 k-mesh, spin-polarised, light settings) to 2.6 min (6×6×6 k-mesh) on 16 vCPUs, summing to 7.2 min.", "The learned potential PET-OMat, finite-difference Hessian to precondition DFT's relaxation (12 atoms): 10 s on 4 vCPUs (AMD EPYC).", "VASP, vdW-DF-cx relaxation (12 atoms, 84 k-points, 3 steps): 4.8 min on 16 vCPUs (AMD EPYC).", "VASP, vdW-DF-cx single point with band energies (12 atoms, 192 k-points, bands at 680 k-points): 15 min on 16 vCPUs (Intel Xeon).", "Together these used 7.2 vCPU-hours."]}}